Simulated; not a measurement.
{"formula": "Rb3Tm2Cu4Br13", "space_group": "Pn-3", "property": "Bader charges", "method": {"name": "r²SCAN+rVV10, with Bader's analysis of the density", "program": "our DFT code", "known_error": "In our tests on ten compounds of lanthanides with 4f in the core, our DFT code's charge on the lanthanide was 0.03 to 0.08 e higher than VASP's, and no other element's differed by more."}, "notes": ["Sites are numbered by element in the order of the structure's list, and are given only where an element's atoms differ by 0.05 e or more.", "A Bader charge is not an oxidation state: in a salt it's usually smaller, and in an alloy it also counts how the atoms share the space.", "Our own script averages the atoms' charges, and gives any maximum of the density on a bond between two like atoms of a non-metal or metalloid to those atoms.", "The remaining notes are on the crystal's structure and ground state.", "Tm is calculated as trivalent, with its 4f electrons held in the core, so their moment and levels are left out. Its PAW file is pslibrary's, regenerated with an added f projector that was set by agreement with VASP.", "r²SCAN+rVV10 puts Cu's and Ag's filled d levels too high, so such a compound's gap is typically 1 to 2 eV too narrow, and can close."], "structure": {"origin_choice": 2, "cell": {"a": 10.889}, "sites": [["Rb", "6d", 0.25, 0.75, 0.75], ["Tm", "4b", 0, 0, 0], ["Cu", "8e", 0.3781, 0.3781, 0.3781], ["Br", "2a", 0.25, 0.25, 0.25], ["Br", "24h", 0.0146, 0.2503, 0.9733]], "relaxed_in": "r²SCAN+rVV10", "starting_structure": "a measured one from the Crystallography Open Database"}, "values": {"mean_charges_e": {"Rb": 0.87, "Tm": 2.01, "Cu": 0.55, "Br": -0.68}, "charges_of_unlike_sites_e": {"Br1": -0.53, "Br2": -0.69}, "mean_basin_volumes_Å3": {"Rb": 29.8, "Tm": 14.6, "Cu": 15.4, "Br": 35.8}}, "ground_state": {"method": "r²SCAN+rVV10", "program": "our DFT code", "energy_above_hull_meV_per_atom": 10, "magnetic_order_without_4f_moments": "none"}, "notes_on_the_results": {"notes": ["The remaining notes are on the crystal's structure and ground state.", "r²SCAN binds monovalent Cu in halides too weakly against divalent Cu and the metal, by 0.3 to 0.5 eV for each Cu atom in our tests against measurement. So it makes the real CuCl, CuBr and CuI unstable, and halides with less Cu too stable. Tm's empty 4f level may really lie below the conduction band, and narrow the gap."]}, "run_times": {"this_property": ["Our DFT code, r²SCAN+rVV10 single point with Bader charges (44 atoms, 32 k-points): 34 s on 16 vCPUs (AMD EPYC)."]}}